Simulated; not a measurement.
{"step": "CNC(CH3)NCHO* → CNC(CH3)NCO* + H*", "face": "Ir(111)", "about": "Part of a network of reactions for the thermal atomic layer deposition of Ir on itself. The slab was cut from the crystal at rev-vdW-DF2's lattice (a = 3.859 Å), and is 11.1 Å thick, with its lowest 67% of atoms held. In rev-vdW-DF2's tests of this slab with Cl, CO and an adatom, a finer k-mesh than the energies' moved an energy of adsorption by up to 0.02 eV (1.0%), a wider cell (where the site was the same) by 0.05 eV (2.3%), and more held layers by 0.06 eV (2.9%), where the percentages are of those energies' mean size.", "method": "Plane-wave PAW DFT in our DFT code. rev-vdW-DF2 made the structures and vibrations, from starts that learned potentials proposed, and r²SCAN+rVV10, optB88-vdW and RPBE are single points on those structures. optB88-vdW is close kin to rev-vdW-DF2, so their agreement shows little, and RPBE has no dispersion, so it binds large fragments too weakly. A star marks what is adsorbed. Each fragment is alone in its cell on a clean face, where a film that grows is crowded and rough. Energies are electronic, with no zero-point energy unless they say so. The slab is Ir96, with its lowest 64 atoms held, in a cell of 1.03 nm² by 30 Å, with a dipole correction. Its k-mesh is 2×2 shifted for structures and 3×3 shifted for energies, which are extrapolated from a Gaussian smearing of 0.2 eV. Each energy had a search for lower electronic states. rev-vdW-DF2's also tested for a magnet, and the other methods have spin only where it found one. Wavenumbers are with the slab held still, so by the reduced mass the stretch of a bond to one of its atoms is too low, by up to about half where that atom is much the lighter. Reactants and products are each at their lowest found, and apart, from runs that aren't among those timed here. Atoms count as bonded within 1.22 times the sum of their covalent radii plus 0.1 Å, and hollows of different stacking aren't told apart.", "search": "The learned potential PET-MAD began 18 scans and 40 guesses with the bonds half made, and refined the lowest, which it also tried at 24 other places. Another learned potential climbed from 32 copies of the lowest tops. DFT tried 2 of the lowest paths, and a lower one may exist. Moves between sites and conformers are taken to be faster than the step. One calculator jumped between all these structures, which is the likely cause of any warning on its trajectory's energy.", "known_errors": ["Against 15 barriers of small molecules on Ru, Rh, Ir and NiAl, derived from measurements (three are those of functionals that match molecular beams, one of them RPBE), the mean absolute error was 0.41 eV (46% of the mean size) in rev-vdW-DF2, 0.50 (55%) in r²SCAN+rVV10, 0.35 (39%) in optB88-vdW and 0.16 (18%) in RPBE. On average rev-vdW-DF2 put the 7 from the gas 0.56 eV (77%) too low, the 5 splittings on the surface 0.29 eV (31%) too low and the 3 recombinations 0.28 eV (22%) too high. In rev-vdW-DF2, 29 differences between them of over 0.2 eV (0.87 on average) were 58% off, and 86% had the right sign. So rev-vdW-DF2 missed our pass mark (0.2 eV and 25%, with differences under 50% off and 85% right in sign). RPBE met it. Trends between faces are barely tested. No measured case had a halogen, a precursor or a large ligand, or was on Mo or a silicide.", "A random 162 steps were searched again on PET-MAD alone, about three times as hard and from another seed. In rev-vdW-DF2 its top was over 0.1 eV lower (about 14% of a typical barrier) in 24, and that much higher in 11. Only 10 of the lower ones were converged saddles that lead to the products, and those were at most 0.5 eV lower.", "As a test of the program alone, VASP made r²SCAN+rVV10 single points on the same structures for 1099 steps of smaller fragments without spin. Its barriers differed from our DFT code's by a mean 0.004 eV (0.6% of their mean size), and by at most 0.03."], "outcome": "The top is a saddle that was converged on DFT's forces, with a negative curvature along its mode. DFT relaxations from its two sides gave the structures before and after it. Those could stop at 0.05 eV/Å, so either may be a shelf and no true minimum.", "top_above_the_reactants_eV": {"rev-vdW-DF2": 0.73, "r²SCAN+rVV10": 0.79, "optB88-vdW": 0.78, "RPBE": 0.66, "range": "0.13 eV, 18% of their mean size (0.06 eV without RPBE)"}, "reaction_energy_eV": {"rev-vdW-DF2": -0.24, "r²SCAN+rVV10": -0.24, "optB88-vdW": -0.19, "RPBE": -0.27, "range": "0.08 eV, 34% of their mean size (0.05 eV without RPBE)", "signs": "agree"}, "rates": {"about": "By transition-state theory, at kT/h over the highest in free energy of the top and the two sides, with no tunnelling, diffusion or count of equivalent paths. Where two fragments meet, a constant is per site, and is to be multiplied by both coverages. The adsorbate's atoms vibrate harmonically on a rigid slab, with imaginary modes and those under 50 cm⁻¹ raised to that, which understates the entropy of what is loosely bound.", "°C": [200, 300, 400], "forward": {"rev-vdW-DF2_zero_point_change_to_the_top_eV": -0.12, "rev-vdW-DF2_prefactor_over_the_top_at_300_°C_per_s": "7.7e+12", "log10_rate_constant_per_s": {"rev-vdW-DF2": [6.4, 7.5, 8.4], "r²SCAN+rVV10": [5.7, 7.0, 7.9], "optB88-vdW": [5.8, 7.0, 8.0], "RPBE": [7.1, 8.2, 8.9], "range": [1.4, 1.2, 1.0], "range_without_RPBE": [0.7, 0.5, 0.5]}}, "backward": {"rev-vdW-DF2_zero_point_change_to_the_top_eV": 0.04, "rev-vdW-DF2_prefactor_over_the_top_at_300_°C_per_s": "2.3e+12", "log10_rate_constant_per_s": {"rev-vdW-DF2": [1.6, 3.5, 4.8], "r²SCAN+rVV10": [1.0, 3.0, 4.4], "optB88-vdW": [1.6, 3.5, 4.8], "RPBE": [2.1, 3.9, 5.1], "range": [1.1, 0.9, 0.7], "range_without_RPBE": [0.6, 0.5, 0.4]}}}, "in_rev-vdW-DF2": {"apart": {"CNC(CH3)NCHO*": "C to 3 Ir; N to 1 Ir; O to 1 Ir", "CNC(CH3)NCO*": "C to 3 Ir; N to 1 Ir; C to 1 Ir", "H*": "H to 1 Ir"}, "along_the_path": {"before": {"eV_against_the_top_on_the_structures_mesh": -0.05, "parting_C9–H10_Å": 1.16, "bonded": "C to 3 Ir; N to 1 Ir; H to 1 Ir"}, "top": {"eV_against_the_top_on_the_structures_mesh": 0.0, "parting_C9–H10_Å": 1.26, "bonded": "C to 3 Ir; N to 1 Ir; C to 1 Ir; H to 1 Ir"}, "after": {"eV_against_the_top_on_the_structures_mesh": -0.77, "parting_C9–H10_Å": 2.5, "bonded": "C to 3 Ir; N to 1 Ir; C to 1 Ir; H to 3 Ir"}}, "at_the_top": {"bonds_to_the_slab_Å": {"C1–Ir(s)": [1.99, 2.03, 2.12], "N8–Ir(s)": [2.08], "C9–Ir(s)": [2.44], "H10–Ir(s)": [1.76]}, "own_bonds_Å": {"C1–N2": 1.34, "N2–C3": 1.31, "C3–C4": 1.49, "C3–N8": 1.39, "N8–C9": 1.38, "C9–H10": 1.26, "C9–O11": 1.21}, "bader_charge_e": -0.52, "bader_charges_e": {"C1": 0.16, "N2": -1.12, "C3": 0.99, "C4": 0.04, "N8": -1.04, "C9": 1.33, "O11": -1.06}, "work_function_eV": {"clean": 5.75, "with_it": 5.23}, "d_band_centre_of_the_bonded_atoms_when_clean_eV": -2.13, "largest_move_of_a_slab_atom_Å": 0.21, "wavenumbers_cm-1": "39i 68 74 172 199 217 241 273 313 389 426 448 512 601 689 738 831 890 996 1012 1093 1235 1285 1359 1399 1410 1420 1505 1534 1708 2962 3021 3069", "structure_Å": "C1 0.00 0.00 1.32; N2 0.03 -0.13 2.66; C3 0.91 -0.98 3.11; C4 1.00 -1.30 4.56; H5 0.58 -2.30 4.76; H6 0.43 -0.55 5.12; H7 2.04 -1.33 4.90; N8 1.75 -1.57 2.17; C9 2.39 -2.76 2.40; H10 3.43 -2.86 1.69; O11 2.33 -3.52 3.33; Ir(s) -1.30 -0.91 0.06; Ir(s) 1.54 -0.94 0.20; Ir(s) 0.12 1.53 0.07; Ir(s) 2.88 -3.30 0.07"}}, "run_times": ["a search for a fragment's poses with the learned potential PET-MAD (107 atoms): 880 s on 16 vCPUs (AMD EPYC).", "a search for a step's saddles with the learned potential PET-MAD (107 atoms): 1,607 s on 16 vCPUs (AMD EPYC).", "rev-vdW-DF2 search for a saddle and its ends in our DFT code, with the learned potential PET-MAD choosing the steps (107 atoms): 1,291 s on 16 vCPUs (AMD EPYC).", "rev-vdW-DF2 relaxation of a slab in our DFT code (96 atoms): 58 s on 16 vCPUs (AMD EPYC).", "rev-vdW-DF2 single point on a slab in our DFT code, with a search for lower electronic states, 3 runs (96 to 107 atoms): 37 to 565 s each on 16 vCPUs (AMD EPYC).", "r²SCAN+rVV10 single point on a slab in our DFT code, with a search for lower electronic states, 2 runs (96 to 107 atoms): 276 to 531 s each on 16 vCPUs (AMD EPYC, Intel Xeon).", "optB88-vdW single point on a slab in our DFT code, with a search for lower electronic states, 2 runs (96 to 107 atoms): 70 to 178 s each on 16 vCPUs (AMD EPYC, Intel Xeon).", "RPBE single point on a slab in our DFT code, with a search for lower electronic states, 2 runs (96 to 107 atoms): 52 to 91 s each on 16 vCPUs (AMD EPYC, Intel Xeon).", "searches for saddles and their ends with a learned potential, and not DFT (107 atoms): 11 s on one shared H100.", "rev-vdW-DF2 force constants of an adsorbate by finite differences in our DFT code, 2 runs (107 atoms): 979 to 1,110 s each on 16 vCPUs (AMD EPYC)."]}